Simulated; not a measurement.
{"what": "Modifying a surface, as before an etch: added HCl, on AlN(10-10), with one NH₂ on each top Al and one H on each top N", "coverage": "1 HCl molecule in the cell, which is 1.1 per nm², or 1/6 for each (1×1) cell of the unreconstructed face", "series": "The coverage changes, through 1, 2, 4, 6 and 8 in the cell.", "method": "Plane-wave PAW DFT in our DFT code, with a smooth cutoff centred on 570 eV, a Γ-centred 2×2 mesh, a dipole correction, and Gaussian smearing of 0.02 eV, extrapolated to zero. Slabs and gases were relaxed in r²SCAN+rVV10. RPBE, rev-vdW-DF2 and HSE06 are single points on the r²SCAN+rVV10 structures and lattice, and of those only rev-vdW-DF2 has dispersion. The cell keeps the untreated lattice, so a modified layer can be strained. Energies have no zero-point, thermal or spin–orbit terms, and none is a barrier. Each slab's energy had a search for lower electronic states, spin-polarised ones included (a lighter one in HSE06). Each gas is the lowest of a few shapes, in each functional's own lowest spin, which needn't be the measured ground state.", "starting_surface": "Al₄₈H₃₆N₆₀, over 92.6 Å². The slab was cut from the bulk crystal, with 4 bilayers and the same ending on its back. That and the lowest 2 bilayers are held. The best arrangements from annealing with the learned potential PET-MAD-S were at most 0.01 eV lower in DFT.", "search": "Basin hopping with short anneals, on the learned potentials PET-MAD-XS and PET-MAD-S (1.6), which have no spin, tried 4,139 structures, with the added atoms on the surface, in its bonds and beneath it. The lowest structures on like materials, at a neighbouring coverage (after a further search) and with other added elements were also tried here, first on a learned potential. The surface's own atoms could move, but none was added or lost. A structure didn't count if a molecule had come off (but for a hydride that hydrogen bonds hold), if two like added atoms had bonded, if one lay among the held atoms, or if it stood over 6 Å above the starting top. DFT calculated 14 of them and relaxed 11, with PET-MAD-S choosing the optimiser's steps. The lowest in this cell needn't be the real surface's form, nor one that it can reach.", "known_errors": "This surface's values haven't been checked against measurements. On elemental metals, r²SCAN+rVV10 overbound 14 measured adatoms by a mean 12% of their bonds (0.41 eV), and RPBE erred by 5%. Against nine measured enthalpies of reactions among main-group gases, the bare electronic energies were off by a mean 2% (0.16 eV) in r²SCAN+rVV10, 8% in RPBE, 5% in rev-vdW-DF2 and 2% in HSE06. Against four of tungsten's fluorides, which also lack spin–orbit coupling, r²SCAN+rVV10 overbound by a mean 7% (0.9 eV). Removal energies haven't been checked against measurements, and aren't etch rates. They can jump by several eV between coverages, with how well the hole heals. Of about 1,600 whose remaining atoms another calculation also reached, a fifth were over 10% lower with the rest in its lowest known form. RPBE's removal energies can be far below the others'. In one test each on Si, TiN and HfO₂, relaxing the slabs in RPBE at its own volume raised them by 1, 5 and 19% (up to 0.65 eV), which closed under a fifth of that difference. A second search, twice as hard and from another seed, ended over 0.05 eV a cell above or below the first in 3 of 78 plain overlayers, and in 33 of 76 rebuilt layers. Those 33 differed by a median 3% of the mean reaction energy (0.04 eV), and four by over 10%. On the same structures and one k-point, VASP differed from our DFT code by a mean 0.7% in both 173 reaction energies (0.01 eV) and 100 removal energies (0.03 eV).", "lowest_structure_in_r²SCAN+rVV10": "The added atoms lie on the surface, and break none of its back bonds. Still whole: 0 of the 1 HCl. Formed, and still on the surface: 2 NH₃ (2 bonded to an atom of the surface).", "reaction_energies_eV (negative is downhill)": [{"reaction": "HCl(g) → HCl(surface, split or whole)", "mean_from_the_starting_surface": {"r²SCAN+rVV10": -1.59, "RPBE": -1.1, "rev-vdW-DF2": -1.48, "HSE06": -1.35}, "methods_on_its_sign": "they agree"}], "taking_off_an_atom": {"about": "The energy to take one atom of the surface into the gas, alone or with ligands from within 5 Å. PET-MAD-S ranked up to 12 unlike atoms that have enough within that reach, mostly with only their own and the nearest others, and DFT relaxed what the easiest of those left behind. That had no further search, so each value is an upper bound on its reaction's energy in this cell. A lone atom was taken from a modified site. Bonds and moves are net changes, since a like atom can drop into the hole. Only these products were tried.", "from_this_surface": [{"leaves_as": "NH₃(g)", "its_unpaired_electrons_in_r²SCAN+rVV10": 0, "energy_eV": {"r²SCAN+rVV10": 0.67, "RPBE": 0.13, "rev-vdW-DF2": 0.58, "HSE06": 0.4}, "methods_on_the_sign": "they agree", "bonds_cut": {"Al–N": 1}, "net_bonds_gained_by_the_rest": {"Al–Cl": 1}, "its_ligands": "It had 3 of its 3 ligands already.", "atoms_tried": 12, "largest_move_of_the_rest_Å": 2.74, "with_the_rest_in_its_lowest_known_form": {"about": "Another calculation reached a lower structure of the remaining atoms, as the surface with NH₂ replaced by Cl (1 in the cell). Getting there from this one may take several hops, which weren't calculated.", "energy_eV": {"r²SCAN+rVV10": 0.55, "RPBE": 0.11, "rev-vdW-DF2": 0.5, "HSE06": 0.3}}}]}, "the_modified_layer": {"about": "All in r²SCAN+rVV10, as means over each group. For the surface's own atoms, two numbers are the values before and after the modification. Bonds are judged by distance. A back bond joins two of the starting surface's atoms, other than H and terminal groups, and counts as broken once it's 25% longer or another atom has gone into it. ICOHP (more negative for a stronger covalent bond, and not a bond energy) and the bond order ICOBI come from our DFT code's own, still provisional projection, and compare only between bonds of the same elements. Bader's charges are left out where their basins are in doubt. Löwdin's depend on the projection, and show only trends.", "added_atoms": [{"atoms": "1 Cl, held by hydrogen bonds alone", "Bader_charge_e": -0.79, "Löwdin_charge_e": -0.64}, {"atoms": "1 H, bonded to 1 N", "height_over_those_Å": 0.39, "Bader_charge_e": 0.45, "Löwdin_charge_e": 0.31, "H–N": {"length_Å": 1.035, "ICOHP_eV": -8.73, "ICOBI": 0.78}}], "lowest_and_highest_added_atom_over_the_starting_top_Å": [-0.28, 0.54], "mean_distance_to_the_nearest_like_added_atom_Å": {"H": 9.95, "Cl": 9.95}, "the_surface's_atoms": [{"atoms": "1 N, bonded to 1 H of the added atoms", "rise_Å": 0.1, "Bader_charge_e": [-1.55, -1.39], "change_of_Löwdin_charge_e": 0.23}], "broken_back_bonds_in_the_cell": 0, "held_by_hydrogen_bonds_alone": {"Cl⁻": 1}}, "levels_eV": {"about": "The edges are the highest filled and lowest empty levels on the mesh, from the vacuum over the top face. The whole slab's are often states of its untreated back, so the upper half's take only levels with a third or more of their weight above about the starting slab's middle, and can jump by 1 eV or more as a level crosses that share. They are a thin slab's, which may be surface states, and aren't the bulk's ionisation energy or electron affinity.", "edges": {"r²SCAN+rVV10": {"before": {"whole_slab": [-5.29, -1.14], "upper_half": [-5.29, -1.14]}, "after": {"whole_slab": [-5.74, -1.69], "upper_half": [-5.79, -1.69]}}, "HSE06": {"before": {"whole_slab": [-5.93, -1.02], "upper_half": [-5.93, -1.02]}, "after": {"whole_slab": [-6.39, -1.55], "upper_half": [-6.42, -1.55]}}}, "rise_of_the_vacuum_level_over_the_held_atoms'_potential": {"r²SCAN+rVV10": 0.44, "RPBE": 0.44, "rev-vdW-DF2": 0.44, "HSE06": 0.45}}, "other_structures": {"others_that_r²SCAN+rVV10_relaxed_to_within_0.01_to_0.2_eV_a_cell": 2, "some_with_other_sites_or_bonds (which needn't be the next lowest)": [{"r²SCAN+rVV10_energy_above_this_one_eV_a_cell": 1.08, "added_atoms": "1 Cl bonded to 1 Al; 1 H bonded to 1 N. Broken bonds of the surface's own: 1."}]}, "structure": {"about": "Relaxed in r²SCAN+rVV10, in Cartesian Å, and without its 96 deepest atoms.", "cell": [[10.556, 0.0, 0.0], [-4.685, 8.773, 0.0], [0.0, 0.0, 34.0]], "added": ["Cl 3.46 1.30 16.58", "H 3.29 3.24 15.75"], "others": ["H -0.15 2.93 16.04", "H 7.62 1.37 15.99", "H 5.88 6.27 15.97", "H -1.67 7.56 15.94", "H 5.06 0.03 15.93", "H 2.28 4.51 15.83", "H 6.11 4.68 15.81", "H 1.27 2.15 15.79", "H -2.43 6.15 15.69", "H 3.93 4.78 15.63", "H 9.17 1.09 15.63", "H 1.94 8.35 15.50", "H 0.69 7.26 15.42", "N 3.12 4.18 15.37", "N 5.72 5.49 15.35", "N 0.47 2.58 15.33", "N 8.22 0.95 15.29", "N 0.95 8.23 15.28", "N -1.77 6.80 15.27", "H 4.22 1.79 14.44", "H 1.52 0.48 14.41", "H 7.01 3.42 14.40", "H 4.55 7.83 14.38", "H -0.82 4.98 14.36", "Al 0.22 2.92 13.57", "Al 5.67 5.84 13.54", "Al -2.13 7.28 13.54", "Al 8.04 1.44 13.52", "Al 2.87 4.49 13.47", "N 4.42 1.61 13.44", "N 1.66 0.19 13.44", "N 4.79 7.52 13.43", "N 7.13 3.12 13.43", "Al 0.63 8.70 13.43", "N -0.69 4.58 13.42", "N 2.02 6.09 13.39", "N 4.58 4.59 12.64", "N 1.86 3.13 12.63", "N 7.31 6.06 12.62", "N -0.88 1.69 12.62", "Al 5.45 2.94 12.59", "Al 3.10 7.29 12.59", "Al 2.74 1.48 12.59", "Al -0.01 0.03 12.59", "N 6.95 0.23 12.59", "Al 0.43 5.87 12.59", "N -0.51 7.51 12.59", "Al -2.35 4.41 12.57"]}, "run_times": ["r²SCAN+rVV10 relaxation of the starting surface in our DFT code, with other functionals' single points (144 atoms): 499 s on 16 vCPUs (AMD EPYC).", "r²SCAN+rVV10 relaxations of a gas in our DFT code, with other functionals' single points, 2 runs (2 to 4 atoms): 56 to 291 s each on 8 vCPUs (AMD EPYC).", "relaxations with the treatment undone, on the learned potential PET-MAD-S (1.6): 67 s on 16 vCPUs (AMD EPYC).", "HSE06 single points in our DFT code, from r²SCAN+rVV10's states, 2 runs (144 to 146 atoms): 369 to 1,464 s each on 32 vCPUs (AMD EPYC 9755, Intel Xeon).", "basin hopping on the learned potentials PET-MAD-XS and PET-MAD-S (1.6), 3 runs (146 atoms): 2,034 to 2,953 s each on 16 vCPUs (AMD EPYC).", "r²SCAN+rVV10 relaxations of a coverage's candidates in our DFT code, with other functionals' single points (146 atoms): 3,017 s on 16 vCPUs (Intel Xeon).", "relaxations with a learned potential, and not DFT, 3 runs (146 atoms): 1 to 3 s each on one shared H100.", "r²SCAN+rVV10 relaxations of the surfaces that products leave behind, in our DFT code, with other functionals' single points (142 atoms): 2,031 s on 16 vCPUs (Intel Xeon)."]}